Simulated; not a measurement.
{"formula": "Ta6S", "space_group": "C2/c", "property": "lattice thermal conductivity", "of": {"temperature_K": 600}, "method": {"name": "the phonons' Boltzmann equation with three-phonon, four-phonon and isotope scattering but none by electrons, and wave-like tunnelling between branches, on forces from r²SCAN", "program": "The DFT code, phono3py 4.13 and FourPhonon 1.3, with our own scripts for the force constants", "known_error": "In our test on six metals, against the lattice's part in published calculations that have the electrons' scattering, three came within 15% and three were about 2 to 4 times too high, and four carbides and nitrides that we checked for their high values were 4 to 9 times too high."}, "notes": ["The conductivity is a mean over directions, for the perfect lattice as it is at 0 K, whether or not that survives to this temperature.", "The force constants were fitted to the forces in 70 randomly displaced supercells, without the long-range forces of Born charges, which need a gap.", "In r²SCAN the crystal has no gap, or one of under 0.1 eV. Heat that electrons carry, which is most of a good metal's, is left out, and so is their scattering of phonons. In our test, InAs, InSb and black phosphorus, whose calculated gaps are under 0.1 eV, came within 13% of their measured conductivities. Cu, TiC and θ-TaN came within 15% of the lattice's part in published calculations that have that scattering, but W was 4 times as high. Al was about 2 to 3.5 times as high as published even without it. TiN, HfN, TaC and NbC, which were checked for their high values, were 4 to 9 times as high as published lattice parts.", "The strongest bonds set the cubic forces' share, which says little of a loosely held atom.", "The carriers' medians are weighted by the heat that each mode carries, and that of the free path needn't be the product of the other two. These medians follow whichever modes still carry the heat, so more scattering can raise them.", "Branches are counted from the lowest at each wavevector.", "The phonons' mesh has 198 wavevectors, and a listed mode's share of the heat is that of all its equivalent wavevectors together. The modes nearest Γ also stand for the longer waves that the mesh misses, so their shares, and those of the lowest frequencies, depend on the mesh.", "Tunnelling between branches is in the conductivity, and is left out of the shares of the heat and of the medians.", "An element's sites are numbered in the order in which the structure lists them.", "The heat capacity and the diffusivity too are the vibrations' alone.", "The supercells' electrons are smeared by 0.2 eV, which weakens any anomaly that comes from the Fermi surface.", "Wavevectors q are in the reciprocal axes of the conventional cell.", "The values leave out spin–orbit coupling."], "caution": "Some of these results are doubtful; see the notes after them.", "values": {"conductivity_W_per_m_K": 3.4, "conductivity_by_axis_W_per_m_K": {"a": 3.4, "b": 3.9, "c": 2.9}, "principal_conductivities_W_per_m_K": [2.8, 3.4, 3.9], "isotopically_pure_conductivity_W_per_m_K": 3.4, "conductivity_in_100_nm_grains_W_per_m_K": 2.4, "conductivity_by_axis_within_one_100_nm_grain_W_per_m_K": {"a": 2.4, "b": 3.0, "c": 2.1}, "frequency_below_which_heat_is_carried_in_100_nm_grains_cm-1": {"50%": 62, "90%": 172}, "percent_of_heat_by_the_lowest_three_branches_in_100_nm_grains": 41, "lattice_thermal_diffusivity_mm2_per_s": 1.4, "isochoric_heat_capacity_MJ_per_m3_K": 2.33, "heat_carriers": {"median_free_path_nm": 28, "median_speed_km_per_s": 2.1, "median_lifetime_ps": 13, "percent_of_heat_capacity_that_carries_half_the_heat": 0.9}, "frequency_below_which_heat_is_carried_cm-1": {"50%": 49, "90%": 143}, "percent_of_heat_by_frequency_cm-1": {"0 to 20": 5, "20 to 40": 26, "40 to 60": 29, "60 to 80": 15, "80 to 100": 6, "100 to 120": 5, "120 to 140": 4, "140 to 160": 2, "160 to 180": 1, "180 to 200": 2, "over 200": 5}, "percent_of_heat_by_branch": {"1": 14, "2": 21, "3": 16, "4": 10, "5": 7, "6": 3, "7 to 84": 29}, "modes_that_carry_the_most_heat": [{"branch": 3, "at": "q = (1/3, 0, 0)", "equivalent_wavevectors": 2, "frequency_cm-1": 41, "speed_km_per_s": 4.4, "lifetime_ps": 34, "percent_of_heat": 3.8}, {"branch": 3, "at": "q = (0, 1/11, 0)", "equivalent_wavevectors": 2, "frequency_cm-1": 25, "speed_km_per_s": 4.2, "lifetime_ps": 54, "percent_of_heat": 3.3}, {"branch": 3, "at": "q = (1/3, 1/11, 0)", "equivalent_wavevectors": 4, "frequency_cm-1": 47, "speed_km_per_s": 4.1, "lifetime_ps": 22, "percent_of_heat": 3.2}, {"branch": 4, "at": "q = (0, 0, 1/3)", "equivalent_wavevectors": 2, "frequency_cm-1": 40, "speed_km_per_s": 3.8, "lifetime_ps": 31, "percent_of_heat": 2.6}, {"branch": 2, "at": "q = (0, 1/11, 0)", "equivalent_wavevectors": 2, "frequency_cm-1": 14, "speed_km_per_s": 2.5, "lifetime_ps": 110, "percent_of_heat": 2.2}, {"branch": 2, "at": "q = (1/3, 1/11, 0)", "equivalent_wavevectors": 4, "frequency_cm-1": 26, "speed_km_per_s": 2.4, "lifetime_ps": 34, "percent_of_heat": 1.8}, {"branch": 4, "at": "q = (1/3, 1/11, −1/3)", "equivalent_wavevectors": 4, "frequency_cm-1": 49, "speed_km_per_s": 3.5, "lifetime_ps": 16, "percent_of_heat": 1.8}, {"branch": 2, "at": "q = (0, 1/11, 1/3)", "equivalent_wavevectors": 4, "frequency_cm-1": 26, "speed_km_per_s": 2.5, "lifetime_ps": 30, "percent_of_heat": 1.7}], "heat_capacity_weighted_anharmonic_linewidth_percent_of_frequency": 1.3, "cubic_forces_at_classical_thermal_displacements_percent_of_harmonic": 17, "four_phonon_percent_of_heat_carrying_phonons_scattering": 6, "tunnelling_percent_of_conductivity": 7}, "structure": {"cell": {"a": 14.2, "b": 5.275, "c": 14.835, "beta": 118.08}, "sites": [["Ta", "8f", 0.0363, 0.1476, 0.1742], ["Ta", "8f", 0.0631, 0.3369, 0.5943], ["Ta", "8f", 0.106, 0.319, 0.8174], ["Ta", "8f", 0.1609, 0.1595, 0.0459], ["Ta", "8f", 0.2111, 0.1478, 0.3969], ["Ta", "8f", 0.2477, 0.4076, 0.2518], ["S", "8f", 0.1089, 0.4138, 0.4565]], "relaxed_in": "r²SCAN", "starting_structure": "a measured one from the Crystallography Open Database"}, "ground_state": {"method": "r²SCAN", "program": "dft", "energy_above_hull_meV_per_atom": 0, "magnetic_order": "none"}, "notes_on_the_results": {"notes": ["Its phonons live so long that scattering by electrons, which is left out, may well dominate. So the conductivity may be several times too high, and fall too fast with temperature.", "The direction of the lowest principal value lies 1° from the normal to a and b.", "The conductivity would be 6% higher without four-phonon scattering, and unchanged in the relaxation-time approximation.", "Our own correction for the longest sound waves, which phono3py's mesh samples poorly, gives 13% of the conductivity.", "The grains' walls are taken to scatter every phonon. The conductivity in grains includes 0.22 W/(m K) of tunnelling, which was calculated again with the walls' scattering added to the modes' widths. The values by axis within one grain include tunnelling.", "Tunnelling isn't calculated again for the mean values without four-phonon scattering and with one isotope of each element, but is held at 0.22 W/(m K).", "By the fitted force constants, the lowest optical mode at Γ is 45 cm⁻¹, moving the atoms mostly along b, with 98% of its kinetic energy on Ta (23% on Ta3 and 23% on Ta1); and the lowest mode of the waves that double the cell, at q = (0, 0, 1/2), is 27 cm⁻¹, moving the atoms mostly along b, with 97% of its kinetic energy on Ta (18% on Ta3 and 18% on Ta1). Under 40 cm⁻¹ the fit can be off by tens of cm⁻¹, and can hide a weak instability. A mode can be low because its atoms are heavy, so these shares needn't show which atom is held most loosely.", "A separate calculation of its harmonic spectrum, by frozen waves, found no imaginary mode at its own wavevectors."]}, "run_times": {"this_property": ["Drawing of randomly displaced supercells: 3 s on 4 vCPUs (AMD EPYC).", "r²SCAN single point, 74 runs: from 62 s (84 atoms, 16 k-points) to 7.1 min (140 atoms, 30 k-points) on 16 vCPUs, summing to 2.7 h.", "phono3py and FourPhonon, phonon Boltzmann transport with three-phonon scattering and randomly sampled four-phonon processes, after a fit of force constants to given forces (28 atoms, 198 three-phonon q-points): 13 min on 16 vCPUs (AMD EPYC).", "Together these used 47 vCPU-hours."]}}